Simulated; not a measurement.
{"formula": "Ag3ReI2Cl6", "space_group": "C2/m", "property": "magnetic ground state among collinear orders", "method": {"name": "r²SCAN+rVV10", "program": "dft", "known_error": "On oxides and halides that come out as metals without a U in our tests, it told rightly whether a magnet has a net moment or is an antiferromagnet in 25 of 44, and gave moments to 32 of 38 that have no magnetic order. Its competing phases and elements may have used any of our builds. Put on one zero, their energies agreed within 0.13 meV per atom in nine of ten, but about one magnetic run in fifty ended in another state."}, "notes": ["The moments are spins alone, and a site's is that within a sphere whose radius is about 0.4 of its atom's shortest bond. That holds only a third to three quarters of a 4d or 5d ion's spin.", "A label such as Ag2 counts that element's sites, in the structure's order.", "The values with spin–orbit coupling rest on a further run, with no atom moved and the spins started along c. All the others leave it out.", "The polarisation is averaged over about 0.1 eV.", "Without a U, r²SCAN+rVV10 can turn an insulating oxide or halide with moments into a metal.", "The magnetic orders were compared without spin–orbit coupling, which is strong on Re, and can change which is lowest.", "r²SCAN+rVV10 can give a metal moments that are too large, or that the real one lacks, and can choose the wrong order."], "caution": "Some of these results are doubtful; see the notes after them.", "values": {"magnetic_order": "ferromagnetic", "kind_of_order_is_decided_in_this_method": true, "net_moment_μB_per_formula_unit": 2.0, "magnetisation_T": 0.076, "site_moments_μB": {"Ag2": -0.06, "Re": 1.45, "I": -0.05, "Cl2": 0.03}, "spin_polarisation_at_fermi_level_percent": 100, "whole_band_gap_of_the_insulating_spin_eV": 1.15, "with_spin_orbit": {"sizes_of_spin_moments_μB": {"Re": 1.41}, "net_spin_moment_μB_per_formula_unit": 1.97}, "without_it_on_the_same_k_points": {"sizes_of_spin_moments_μB": {"Re": 1.45}, "net_spin_moment_μB_per_formula_unit": 2.0}, "list_of_orders": [{"order": "parallel spins", "energy_meV_per_magnetic_atom": 0}, {"order": "spins opposed in all of the Re–Re pairs at 5.79 Å, none at 7.40 Å and none at 8.08 Å", "energy_meV_per_magnetic_atom": 11.6}, {"order": "spins opposed in none of the Re–Re pairs at 5.79 Å, half at 7.40 Å and 1/4 at 8.08 Å", "energy_meV_per_magnetic_atom": 21}, {"order": "spins opposed in all of the Re–Re pairs at 5.79 Å, all at 7.40 Å and half at 8.08 Å", "energy_meV_per_magnetic_atom": 43}]}, "structure": {"cell": {"a": 14.373, "b": 7.398, "c": 5.791, "beta": 91.57}, "sites": [["Ag", "2a", 0, 0, 0], ["Ag", "4f", 0.25, 0.25, 0.5], ["Re", "2d", 0, 0.5, 0.5], ["I", "4i", 0.1853, 0, 0.185], ["Cl", "4i", 0.373, 0, 0.74], ["Cl", "8j", 0.0737, 0.2744, 0.7231]], "relaxed_in": "r²SCAN+rVV10", "starting_structure": "a calculated one from the Alexandria database"}, "ground_state": {"method": "r²SCAN+rVV10", "program": "dft", "energy_above_hull_meV_per_atom": 11}, "notes_on_the_results": {"notes": ["By their coarse meshes of k-points, the list's energies can be several meV off.", "This is the lowest state found from 20 collinear starts. The list's distances and energies, per Re, are from rougher runs with fewer k-points, on the structure relaxed from parallel spins. With the full k-points, and relaxed only where that promised a gain, the best other state lies 10.4 meV per Re higher. The list leaves out further states, from +52 up.", "The ground state's Fermi level lies about 0.5 eV below a gap of about 0.5 eV, with 1 hole between them for every 12 atoms. It is a half-metal, with its gap in the minority spin."]}}